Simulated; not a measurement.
{"formula": "Sc2Te", "space_group": "I4/mmm", "property": "magnetic moments under pressure", "method": {"name": "r²SCAN, from cells of slightly less and more volume with the shape and atoms relaxed, at 0 K", "program": "dft", "known_error": "In our tests of r²SCAN on three strongly magnetic metals, the net moment's fall with pressure was within 12% of the measured one in two of them, but three times too small in YFe₂, and in 29 crystals whose d ln m/d ln V was 1 or more, another meta-GGA found no magnetic order in half, and typically differed by a factor of two in the rest."}, "notes": ["The values leave out spin–orbit coupling.", "The remaining notes are on the crystal's structure and ground state.", "r²SCAN can give a metal moments that are too large, or that the real one lacks, and can choose the wrong order."], "caution": "The crystal's structure or ground state is in some doubt; see the notes after the results.", "values": {"log_moment_slope_with_log_volume": 1.61, "hydrostatic_bulk_modulus_GPa": 74.5}, "structure": {"cell": {"a": 4.111, "c": 16.159}, "sites": [["Sc", "4c", 0, 0.5, 0], ["Sc", "4e", 0, 0, 0.1806], ["Te", "4e", 0, 0, 0.3627]], "relaxed_in": "r²SCAN", "starting_structure": "a calculated one from the Alexandria database"}, "ground_state": {"method": "r²SCAN", "program": "dft", "energy_above_hull_meV_per_atom": 41, "magnetic_order": "antiferromagnetic", "kind_of_order_is_decided_in_this_method": false}, "notes_on_the_results": {"notes": ["With 2% less and more volume (steps of 0.02 in ln V), and the shape and atoms relaxed, in the same magnetic order, the pressure changes by +1.55 and −1.43 GPa, which is a bulk modulus of 74.5 GPa. Each 1% of volume changes a by 0.36% and c by 0.29%.", "The integral of the spin density's size, which is 0.22 μB per atom, changes by −3.43% when squeezed and by +3.02% when stretched, so d ln m/d ln V is 1.61.", "The remaining notes are on the crystal's structure and ground state.", "The crystal lies 41 meV per atom above another structure of this formula, one from the Materials Project in space group Pnma.", "The magnetic order is undecided, since the lowest states are too close to rank with confidence."]}, "run_times": {"this_property": ["r²SCAN relaxation in a fixed cell, 5 runs (12 atoms, 324 k-points, spin-polarised): from 18 s (2 steps) to 36 s (4 steps) on 16 vCPUs (Intel Xeon), summing to 2.3 min."]}}